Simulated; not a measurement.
{"formula": "Sr2Ru3O8", "space_group": "C2/m", "property": "a calculation that gave no result", "of": {"calculation": "quasi-harmonic phonons", "settings": {"functional": "r2SCAN", "axes": true}}, "method": {"name": "quasi-harmonic phonons, for the crystal as relaxed in r²SCAN", "program": "dft"}, "notes": ["The remaining notes are on the crystal's structure and ground state.", "r²SCAN can choose the wrong magnetic order, or give one to a crystal that really has none."], "caution": "The crystal's structure or ground state is in some doubt; see the notes after the results.", "structure": {"cell": {"a": 11.507, "b": 6.345, "c": 5.272, "beta": 110.9}, "sites": [["Sr", "4i", 0.2804, 0, 0.8296], ["Ru", "2a", 0, 0, 0], ["Ru", "4h", 0, 0.2569, 0.5], ["O", "4i", 0.0929, 0, 0.4059], ["O", "4i", 0.3993, 0, 0.529], ["O", "8j", 0.0982, 0.2154, 0.8869]], "relaxed_in": "r²SCAN", "starting_structure": "a calculated one, made by putting other elements into a structure from the Materials Project or the Crystallography Open Database and relaxing it with the learned potential PET-OMat"}, "ground_state": {"method": "r²SCAN", "program": "dft", "energy_above_hull_meV_per_atom": 39, "magnetic_order": "antiferromagnetic"}, "notes_on_the_results": {"notes": ["The expansion isn't settled, since a deformation that keeps the crystal's symmetry lowers its energy, or costs next to nothing, at rest or under a slight strain. In a magnet that may only mean that small strains put the electrons in another state.", "The remaining notes are on the crystal's structure and ground state.", "Without a U, the gap in r²SCAN of a compound with moments on an open d shell can be several times too narrow.", "The ground state leaves out spin–orbit coupling, which is strong on Ru, and can change or remove the moments, and with them the order and any gap."]}, "run_times": {"this_calculation": ["The learned potential PET-OMat, relaxation, and quasi-harmonic phonons in supercells (13-atom unit cell): 2.6 min on 4 vCPUs (Intel Xeon).", "r²SCAN single point, 49 runs (26 atoms, 168 k-points, spin-polarised): 41 s to 2.7 min each on 16 vCPUs, summing to 61 min.", "Together these used 16 vCPU-hours."]}}